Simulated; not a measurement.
{"material": "amorphous SiO₂/largely crystalline HfO₂ with an oxide layer of Po, at 3.6×10¹⁴ cations/cm²", "family": "thinner and thicker dipole layers between amorphous silica and largely crystalline hafnia", "design": {"dopant": "Po", "codopant": null, "share": 50, "cations": 4}, "added_cations_1e14_per_cm2": {"Po": 3.63}, "method": "Learned potentials made this structure. NEP89 quenched the two films, and PET-MAD relaxed them, and then, with every mass set to 25 u, melted the middle of the stack at 5000 K, held it at 3200 K for 4.5 ps, cooled it to 1400 K in 9 ps and then to 100 K, and relaxed it. r²SCAN at 500 eV (PAW, Γ point, dipole correction) then relaxed it for up to 12 steps, towards 0.12 eV/Å. Atoms tagged 0 stayed where the potentials put them, and those tagged 2 moved as one body. The undoped stacks' and crystalline oxides' values were calculated beforehand in the DFT code, with the same PAW files. A threshold shift is the vacuum step of a blank, which is the same stack with a layer of HfO₂, less this stack's. The blank's layer has as many cations as this one. What HSE06 adds to the blank is taken from a blank with eight. No cell was tested for whether bonds still join the silica to the hafnia.", "check_against_measurements": "At this dose the method failed its check. With La, Al and Y, mean shifts from the blank were 0.165 V off, where predicting no shift gives 0.166, though the three came out in the measured order. From the stack with no layer, which wasn't the check's zero, they were 0.05 V off. The measured values were interpolated or scaled from other doses, and the other elements and quantities are unchecked at this one. No measured shift was compared for Po.", "limits": "There is no silicon channel, gate metal or fixed charge, and the layer was put at the interface by hand. The potentials have no explicit long-range electrostatics. PET-MAD's energies favour large dipoles more than r²SCAN's do, so it probably exaggerates differences between layers. The slab's free faces can set its gap. The melt's height is fixed by an assumed volume for each oxide, which the added thickness mostly repeats.", "note": "This is one small glass. Its step scatters from glass to glass by 0.6 to 1.2 V, depending on the layer, so only the mean of many is a prediction. A state's shares are as the DFT code divides it among the atoms, and another division would give other shares.", "zero_of_the_shifts": "The blank only adds HfO₂ to HfO₂, which should shift nothing, yet its vacuum step lies 0.21 ± 0.05 V from that of the stack with no layer, for an unknown cause. So the zero of these shifts is unsure by about that much, and those from the blank were mostly more negative than the measured ones.", "threshold_shift_of_all_cells_V": {"mean": -0.795, "standard_error": 0.072, "cells": 125, "mean_from_the_stack_with_no_layer": -0.567}, "r2SCAN": {"vacuum_step_hafnia_less_silica_eV": -0.995, "slab_gap_eV": 3.314, "highest_filled_state_shares": {"O": 0.94, "Si": 0.0, "Hf": 0.06, "Po": 0.0}, "lowest_empty_state_shares": {"O": 0.47, "Si": 0.01, "Hf": 0.1, "Po": 0.43}, "threshold_shift_V": -0.711, "largest_force_left_eV_per_angstrom": 0.12, "dopants": {"Po": {"effective_coordination_number": 3.56, "oxygen_bond_angstrom": 2.08, "share_of_its_oxygens_on_Si": 0.4, "share_of_its_oxygens_on_Hf": 0.6}}, "Si_O_Si_bridges": 43, "oxygens_on_one_Si": 10, "O_O_bonds": 0}, "structure_from_the_learned_potentials": {"cell_angstrom": [10.5, 10.5, 28.0], "elements": "O O O O O Si Si O Si Si Si Si O O O O O O Si O O O Si O Si Si O Si Si O O O O O O Si O O O O Si O O O O Si Si Si O O O Si Si Si O O O O O O O Si O O O Si O O Si Si O O Hf Hf O Hf Hf O Hf O O O O O Hf O O O O Hf O O Hf Hf Hf Hf Hf O Hf O O Hf Hf O O O O O O O O Hf O O Hf O Hf O O O O O Hf O O Hf O O O O O Hf O O O O Hf O Hf O O O Hf O Po O Po O O O O O Po O Po O", "tags": "111000101010110100111100010011000101110011101011010100111101110001110000212121122211121111122121111122212111222222222221211111122122211121121222111111111111", "positions_angstrom": [[9.234, 9.869, 10.551], [9.85, 6.318, 10.672], [7.581, 1.776, 14.694], [3.056, 2.138, 5.294], [9.836, 2.84, 7.587], [6.588, 8.017, 8.544], [8.106, 5.812, 13.711], [6.633, 6.939, 7.34], [2.929, 8.223, 9.415], [5.746, 5.693, 6.852], [6.96, 3.17, 10.878], [9.728, 3.36, 6.033], [10.201, 8.226, 8.68], [2.783, 4.534, 12.982], [7.892, 8.933, 8.389], [1.599, 7.622, 10.118], [4.562, 0.267, 6.462], [6.863, 2.815, 7.527], [6.562, 6.3, 11.279], [0.24, 3.841, 11.231], [8.449, 2.712, 10.394], [6.657, 7.296, 9.999], [1.737, 2.535, 6.128], [1.404, 1.349, 7.204], [3.181, 6.99, 6.707], [10.22, 5.241, 11.841], [0.522, 5.616, 8.536], [4.098, 9.515, 7.328], [0.272, 6.937, 9.478], [3.547, 2.104, 12.648], [2.936, 9.624, 8.48], [5.341, 8.984, 8.218], [10.031, 4.957, 6.158], [10.174, 9.411, 13.021], [1.696, 6.51, 6.306], [9.998, 2.452, 10.86], [3.889, 8.436, 10.713], [2.848, 7.227, 12.902], [3.284, 7.019, 8.342], [5.412, 4.876, 8.213], [6.857, 1.236, 13.338], [0.423, 1.778, 9.709], [6.959, 4.785, 10.928], [1.871, 3.975, 6.897], [6.619, 2.432, 12.276], [6.883, 3.196, 5.932], [4.188, 7.646, 12.127], [2.146, 5.906, 13.503], [3.531, 8.483, 6.206], [0.682, 6.014, 12.853], [0.426, 2.668, 5.172], [3.262, 3.224, 13.808], [5.512, 3.273, 8.327], [0.095, 1.511, 8.16], [9.027, 9.459, 15.665], [7.438, 6.805, 12.582], [4.937, 8.684, 13.123], [9.001, 4.782, 12.804], [6.562, 4.777, 5.803], [7.759, 0.074, 12.65], [2.049, 3.285, 17.228], [9.241, 9.516, 8.966], [9.449, 0.382, 8.062], [4.343, 6.039, 6.127], [8.344, 2.953, 5.325], [9.296, 10.383, 12.108], [5.755, 2.773, 9.844], [5.023, 6.32, 11.767], [0.892, 5.282, 6.998], [4.426, 1.811, 6.085], [4.299, 2.592, 7.508], [5.72, 2.302, 5.237], [7.429, 1.951, 22.398], [0.426, 3.378, 18.69], [2.176, 0.807, 22.817], [0.626, 8.446, 18.579], [3.928, 1.957, 22.397], [5.52, 9.75, 19.198], [5.617, 4.644, 15.888], [2.173, 6.061, 22.825], [0.425, 3.21, 20.818], [9.176, 8.5, 22.766], [2.236, 9.479, 19.182], [9.953, 1.4, 12.098], [3.989, 3.312, 18.492], [5.68, 0.807, 22.82], [5.148, 6.61, 15.359], [5.681, 7.244, 18.861], [3.978, 4.928, 17.174], [7.189, 3.38, 18.658], [10.289, 1.465, 15.575], [0.423, 5.736, 21.01], [3.923, 7.211, 22.395], [1.86, 1.417, 16.378], [9.176, 9.868, 21.288], [4.025, 8.247, 18.701], [7.294, 8.415, 18.668], [5.607, 4.451, 19.216], [8.952, 6.211, 16.997], [9.406, 9.71, 18.985], [9.173, 6.059, 22.828], [0.425, 1.954, 22.398], [5.677, 9.872, 21.292], [2.694, 0.002, 14.936], [5.675, 6.063, 22.824], [3.564, 1.316, 17.635], [2.139, 2.625, 14.782], [2.163, 4.423, 19.23], [7.428, 0.486, 21.0], [5.675, 3.249, 22.772], [9.177, 3.245, 22.78], [2.175, 9.874, 21.288], [2.172, 8.502, 22.761], [0.425, 8.462, 20.808], [7.426, 7.208, 22.397], [0.425, 0.489, 21.002], [9.175, 4.618, 21.305], [7.435, 3.208, 20.819], [5.672, 8.503, 22.767], [4.733, 9.146, 16.849], [3.926, 8.463, 20.809], [10.496, 4.736, 17.109], [2.013, 5.474, 17.005], [9.001, 6.592, 14.838], [0.251, 7.306, 16.804], [9.338, 0.3, 17.231], [0.799, 9.827, 16.846], [7.43, 8.458, 20.81], [3.925, 5.735, 21.012], [0.406, 1.511, 18.097], [3.929, 0.489, 21.004], [5.676, 4.623, 21.302], [2.178, 3.248, 22.772], [7.324, 10.22, 17.443], [9.093, 4.132, 19.219], [5.856, 1.846, 19.211], [0.424, 7.21, 22.394], [9.013, 7.185, 18.721], [5.516, 0.701, 17.695], [9.174, 0.802, 22.818], [8.416, 2.21, 17.255], [7.428, 5.735, 21.011], [2.173, 4.621, 21.301], [3.928, 3.211, 20.815], [8.986, 3.028, 15.434], [5.669, 2.867, 17.048], [0.203, 8.644, 15.018], [2.078, 5.974, 15.109], [7.518, 4.726, 17.021], [4.602, 3.618, 14.591], [2.356, 7.09, 18.236], [7.341, 7.544, 16.795], [3.626, 0.124, 13.165], [5.485, 0.605, 13.971], [6.005, 8.374, 15.376], [7.094, 4.809, 14.437]]}, "structure_after_r2SCAN": {"cell_angstrom": [10.5, 10.5, 28.0], "elements": "O O O O O Si Si O Si Si Si Si O O O O O O Si O O O Si O Si Si O Si Si O O O O O O Si O O O O Si O O O O Si Si Si O O O Si Si Si O O O O O O O Si O O O Si O O Si Si O O Hf Hf O Hf Hf O Hf O O O O O Hf O O O O Hf O O Hf Hf Hf Hf Hf O Hf O O Hf Hf O O O O O O O O Hf O O Hf O Hf O O O O O Hf O O Hf O O O O O Hf O O O O Hf O Hf O O O Hf O Po O Po O O O O O Po O Po O", "tags": "111000101010110100111100010011000101110011101011010100111101110001110000212121122211121111122121111122212111222222222221211111122122211121121222111111111111", "positions_angstrom": [[9.158, 9.924, 10.53], [9.775, 6.346, 10.587], [7.573, 1.922, 14.674], [3.056, 2.138, 5.294], [9.836, 2.84, 7.587], [6.588, 8.017, 8.544], [8.1, 5.988, 13.628], [6.633, 6.939, 7.34], [2.925, 8.224, 9.41], [5.746, 5.693, 6.852], [6.957, 3.246, 10.867], [9.728, 3.36, 6.033], [10.222, 8.27, 8.672], [2.726, 4.736, 12.842], [7.892, 8.933, 8.389], [1.597, 7.608, 10.108], [4.562, 0.267, 6.462], [6.863, 2.815, 7.527], [6.528, 6.371, 11.28], [0.229, 3.898, 11.236], [8.448, 2.808, 10.372], [6.601, 7.327, 9.989], [1.737, 2.535, 6.128], [1.404, 1.349, 7.204], [3.181, 6.99, 6.707], [10.198, 5.321, 11.781], [0.522, 5.616, 8.536], [4.098, 9.515, 7.328], [0.262, 6.956, 9.447], [3.457, 2.245, 12.518], [2.936, 9.624, 8.48], [5.341, 8.984, 8.218], [10.031, 4.957, 6.158], [10.103, 9.436, 12.94], [1.696, 6.51, 6.306], [9.986, 2.51, 10.846], [3.889, 8.494, 10.685], [2.825, 7.433, 12.876], [3.284, 7.019, 8.342], [5.412, 4.876, 8.213], [6.833, 1.361, 13.349], [0.414, 1.815, 9.707], [6.925, 4.858, 10.939], [1.871, 3.975, 6.897], [6.619, 2.54, 12.27], [6.883, 3.196, 5.932], [4.203, 7.785, 12.134], [2.096, 6.096, 13.4], [3.531, 8.483, 6.206], [0.648, 6.208, 12.709], [0.426, 2.668, 5.172], [3.214, 3.408, 13.644], [5.512, 3.273, 8.327], [0.095, 1.511, 8.16], [8.831, 9.602, 15.445], [7.475, 6.966, 12.482], [4.94, 8.867, 13.074], [9.016, 4.904, 12.801], [6.562, 4.777, 5.803], [7.698, 0.167, 12.648], [1.948, 3.452, 17.151], [9.227, 9.532, 8.963], [9.449, 0.382, 8.062], [4.343, 6.039, 6.127], [8.344, 2.953, 5.325], [9.221, 10.452, 12.078], [5.765, 2.801, 9.845], [5.019, 6.427, 11.842], [0.892, 5.282, 6.998], [4.426, 1.811, 6.085], [4.299, 2.592, 7.508], [5.72, 2.302, 5.237], [7.268, 2.345, 22.155], [0.273, 3.579, 18.456], [2.015, 1.202, 22.575], [0.506, 8.751, 18.397], [3.767, 2.352, 22.155], [5.399, 10.106, 18.952], [5.5, 4.899, 15.686], [2.012, 6.455, 22.583], [0.264, 3.605, 20.576], [9.015, 8.895, 22.524], [2.091, 9.824, 18.945], [9.91, 1.451, 12.072], [3.868, 3.539, 18.294], [5.519, 1.202, 22.578], [5.116, 6.861, 15.191], [5.534, 7.589, 18.675], [3.827, 5.137, 16.938], [7.012, 3.652, 18.462], [10.205, 1.741, 15.397], [0.262, 6.131, 20.768], [3.762, 7.605, 22.152], [1.751, 1.603, 16.198], [9.015, 10.263, 21.046], [3.904, 8.603, 18.471], [7.167, 8.744, 18.484], [5.462, 4.773, 18.962], [8.842, 6.292, 17.23], [9.224, 10.032, 18.74], [9.012, 6.453, 22.585], [0.264, 2.348, 22.156], [5.516, 10.266, 21.05], [2.642, 0.21, 14.826], [5.514, 6.458, 22.582], [3.461, 1.526, 17.403], [2.104, 2.867, 14.67], [1.918, 4.83, 18.972], [7.267, 0.88, 20.757], [5.514, 3.644, 22.53], [9.016, 3.64, 22.538], [2.014, 10.269, 21.046], [2.011, 8.896, 22.518], [0.264, 8.857, 20.565], [7.265, 7.602, 22.155], [0.264, 0.884, 20.76], [9.014, 5.012, 21.063], [7.274, 3.603, 20.576], [5.511, 8.898, 22.524], [4.688, 9.411, 16.584], [3.765, 8.857, 20.566], [10.359, 4.803, 16.786], [1.886, 5.724, 16.915], [8.959, 6.804, 14.754], [0.08, 7.375, 16.815], [9.205, 0.525, 16.95], [0.579, 9.962, 16.638], [7.269, 8.852, 20.568], [3.764, 6.13, 20.769], [0.298, 1.704, 17.894], [3.768, 0.883, 20.762], [5.515, 5.018, 21.06], [2.017, 3.643, 22.53], [7.186, 10.474, 17.151], [8.95, 4.676, 18.893], [5.645, 2.162, 18.991], [0.263, 7.604, 22.152], [8.861, 7.504, 18.757], [5.406, 0.988, 17.42], [9.013, 1.197, 22.576], [8.385, 2.505, 17.183], [7.267, 6.129, 20.768], [2.012, 5.016, 21.059], [3.766, 3.605, 20.573], [8.909, 3.312, 15.345], [5.551, 3.112, 16.843], [-0.1, 8.571, 14.875], [1.936, 6.184, 14.99], [7.352, 4.924, 16.803], [4.586, 3.812, 14.361], [2.288, 7.427, 18.002], [7.318, 7.702, 16.711], [3.596, 0.3, 13.103], [5.426, 0.784, 13.969], [6.055, 8.576, 15.263], [7.046, 5.006, 14.295]]}, "run_times": ["melt and quench of 2 cells with the learned potential PET-MAD, 64 runs (156 atoms): 1,996 to 5,693 s each on 4 vCPUs (AMD EPYC, Intel Xeon).", "r²SCAN relaxation, 128 runs (156 atoms): 351 to 2,498 s each on 16 vCPUs (AMD EPYC, Intel Xeon).", "HSE06 single point, 4 runs (156 atoms): 860 to 1,402 s each on 16 vCPUs (AMD EPYC, Intel Xeon)."]}